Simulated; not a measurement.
{"what": "The passage of one Na atom through monolayer 1H-MoSe₂ with a vacancy of one Mo and all its six Se neighbours.", "series": ["Metals through monolayer 1H-MoSe₂ with a vacancy of one Mo and all its six Se neighbours (the metal changes)", "Na through openings in monolayer 1H-MoSe₂ (the opening changes)"], "method": "Plane-wave PAW DFT in our DFT code, with a smooth cutoff about 450 eV, Gaussian smearing of 0.01 eV, a dipole correction and a search for lower electronic states at each minimum and top. Structures, and every value that names no other method, are from r²SCAN+rVV10 on Γ alone, at its own lattice constant. The values of HSE06+rVV10, rev-vdW-DF2, RPBE are single points at those structures, and not their own minima or saddles. HSE06's rVV10 has our DFT code's own fitted damping. RPBE has no dispersion. Each value under energies includes the change that r²SCAN+rVV10 gave on a Γ-centred 3×3 k-mesh. The periodic cell is neutral, with one guest, and the sheet free-standing, with no substrate, metal film or field. Energies are static, with no zero-point or thermal terms, and with collinear spin and no spin–orbit coupling.", "search": "The learned potential PET-MAD-S 1.6 proposed the structures: it dropped the atom on up to ten spots of each face (or of one, where they're alike) and put it at 16 random places in the sheet, all within 3.9 Å of the defect's middle, and relaxed 5 ways through, of which 1 had its minima relaxed in DFT. The minima and tops given here were then relaxed in r²SCAN+rVV10, with every atom free and the cell fixed, the tops by a climbing elastic band. The atom was also dropped into the widest channel in r²SCAN+rVV10 itself. The path is the lowest over all those hops, which may be joined through copies by symmetry. Hops that looked far lower than the highest weren't climbed. No path was tried on which the atom stays behind in place of one of the sheet's, so a lower route may exist. The landings and the path were chosen on the coarser k-mesh. In choosing the deepest minimum, one more within 0.15 eV of the lowest was also compared on the finer one.", "lab_check": "The barriers are unchecked, as we found no measured one for a metal's passage through a known opening. Against related measurements, mostly on supported sheets or bulk crystals, r²SCAN+rVV10 missed two of our marks. Taking a top under the free atom's energy plus 0.3 eV as passable, it gave 4 of 5 reported outcomes (3 of them inferred with DFT's help), but not the only one that was blocked, Au at bilayer silica. For K on graphene it gave a binding 46% (0.46 eV) stronger, and a height just over 7% lower, than those on graphite, against marks of 25% and 7%. It met our marks on 6 bond lengths in graphene's holes (1.2% off on average; 4 are EXAFS fits of N-doped carbon powders) and on adatoms' sites and magnetism (5 of 6 right, but not Co's site).", "known_errors": "The search can miss a lower path or minimum. A second one, with other random starts and twice the effort, moved 5 of 58 random cases' barriers by over 0.1 eV: one down by 0.4 eV (53%), and four up by 8 to 14%. Another learned potential led DFT to a barrier over 0.1 eV lower in 2 of 27 (by 4 to 5%), and to such a deeper minimum in 1 of 28 (by 7% of its binding). Cells about twice as large moved 10 barriers by 0.05 eV on average (1.5% of their mean, but 45% of the smallest), and their binding energies by up to 7%, though the cases that depend most on the k-mesh weren't among them. In 4 cases VASP, on the same structures, differed by up to 0.02 eV in the barrier (at most 8%) and up to 0.13 eV in the binding energy (29% of that one).", "definitions": "A minimum counts if the guest has pulled none of the sheet's atoms from its place and lies within 4.7 Å of the defect's axis, or else only where no other was found. A landing is the lowest such one that an atom dropped from that side relaxed into, which can lie within the sheet, or at which the proposed paths stopped at over 2.2 Å from the middle on that side, if the way from there has the same top. A barrier is the path's top over that landing, so it leaves out the energy to get away again afterwards. The binding energy is the free atom's and the empty sheet's, less that of the deepest minimum that counts, which needn't lie on the path. A height is over the sheet's middle plane, as that lies about the atom. The solid metal is bcc Na.", "empty_sheet": {"cell": "Mo26Se48", "unstrained_lattice_constant_A": 3.304, "faces_are_alike": true, "widest_straight_channel_radius_to_the_nuclei_A": 3.23, "cell_moment_muB": {"r²SCAN+rVV10": 4.0, "HSE06+rVV10": 4.0, "rev-vdW-DF2": 0.01, "RPBE": 4.0}, "highest_filled_and_lowest_empty_level_from_the_upper_vacuum_eV": {"r²SCAN+rVV10": [-5.34, -5.01], "HSE06+rVV10": [-5.64, -4.82]}, "about": "This is the lowest form that was found from starts near the plain cut. One whose atoms have hopped to other sites could be lower.", "largest_move_as_the_opening_relaxed_A": 0.41}, "free_atom_moment_muB": {"r²SCAN+rVV10": 1.0, "HSE06+rVV10": 1.0, "rev-vdW-DF2": 1.0, "RPBE": 1.0}, "outcome": "In r²SCAN+rVV10 the opening holds the atom 1.9 eV more tightly than the perfect sheet does, so getting away costs more than passing.", "energies": {"barrier_from_above_eV": {"r²SCAN+rVV10": 0.34, "HSE06+rVV10": 0.16, "rev-vdW-DF2": 0.38, "RPBE": 0.43}, "binding_energy_eV": {"r²SCAN+rVV10": 3.04, "HSE06+rVV10": 2.8, "rev-vdW-DF2": 2.98, "RPBE": 2.8}, "top_over_the_free_atom_eV": {"r²SCAN+rVV10": -2.68, "HSE06+rVV10": -2.51, "rev-vdW-DF2": -2.63, "RPBE": -2.42}, "top_over_the_deepest_minimum_eV": {"r²SCAN+rVV10": 0.36, "HSE06+rVV10": 0.29, "rev-vdW-DF2": 0.35, "RPBE": 0.38}, "deepest_minimum_over_the_solid_metal_eV": {"r²SCAN+rVV10": -1.91}, "top_over_the_solid_metal_eV": {"r²SCAN+rVV10": -1.55}, "deepest_minimum_over_an_adatom_on_the_perfect_sheet_eV": {"r²SCAN+rVV10": -1.86, "HSE06+rVV10": -1.64, "rev-vdW-DF2": -2.11, "RPBE": -2.26}, "top_over_an_adatom_on_the_perfect_sheet_eV": {"r²SCAN+rVV10": -1.49, "HSE06+rVV10": -1.35, "rev-vdW-DF2": -1.76, "RPBE": -1.88}}, "agreement": {"barrier_from_above": "The 4 functionals span 0.27 eV (79% of r²SCAN+rVV10's value), and agree on the sign.", "binding_energy": "The 4 functionals span 0.24 eV (8% of r²SCAN+rVV10's value), and agree on the sign.", "top_over_the_free_atom": "The 4 functionals span 0.26 eV (10% of r²SCAN+rVV10's value), and agree on the sign."}, "landing_from_above": {"height_A": 1.73, "nearest_neighbours_A": {"Se": [3.24, 3.24, 3.27], "Mo": [3.64, 3.65, 3.65, 3.66, 3.67, 3.67]}, "guest_hirshfeld_moment_muB": 0.0, "guest_bader_charge_e": 0.86, "largest_move_of_a_sheet_atom_A": 0.2, "cell_moment_muB": {"r²SCAN+rVV10": 1.0, "HSE06+rVV10": 1.0, "rev-vdW-DF2": 1.0, "RPBE": 1.0}, "highest_filled_and_lowest_empty_level_from_the_upper_vacuum_eV": {"r²SCAN+rVV10": [-5.3, -5.14], "HSE06+rVV10": [-5.6, -5.13]}}, "deepest_minimum": {"height_A": 1.67, "nearest_neighbours_A": {"Se": [3.23, 3.31, 3.33], "Mo": [3.6, 3.61, 3.62, 3.63, 3.66, 3.66]}, "guest_hirshfeld_moment_muB": 0.01, "guest_bader_charge_e": 0.86, "largest_move_of_a_sheet_atom_A": 0.18, "cell_moment_muB": {"r²SCAN+rVV10": 1.0, "HSE06+rVV10": 1.0, "rev-vdW-DF2": 1.0, "RPBE": 1.0}, "highest_filled_and_lowest_empty_level_from_the_upper_vacuum_eV": {"r²SCAN+rVV10": [-5.3, -5.09], "HSE06+rVV10": [-5.59, -4.98]}}, "top_of_the_path": {"height_A": -0.0, "nearest_neighbours_A": {"Mo": [3.22, 3.22, 3.25, 3.25, 3.27, 3.27]}, "guest_hirshfeld_moment_muB": 0.02, "guest_bader_charge_e": 0.79, "largest_move_of_a_sheet_atom_A": 0.15, "cell_moment_muB": {"r²SCAN+rVV10": 1.0, "HSE06+rVV10": 1.0, "rev-vdW-DF2": 1.0, "RPBE": 1.0}, "highest_filled_and_lowest_empty_level_from_the_upper_vacuum_eV": {"r²SCAN+rVV10": [-5.42, -5.25], "HSE06+rVV10": [-5.69, -5.23]}, "energy_of_bending_the_sheet_alone_eV": 0.13}, "path": {"about": "From above to below, in r²SCAN+rVV10, without the finer mesh. Energies count from the landing from above, and the images' include the smearing's entropy.", "steps": [{"minimum_eV": 0.0, "height_A": 1.73, "nearest_neighbours_A": {"Se": [3.24, 3.24, 3.27], "Mo": [3.64, 3.65, 3.65, 3.66, 3.67, 3.67]}}, {"hop": "climbed", "top_eV": 0.38, "images_height_A": [1.73, 0.93, -0.0, -0.56, -1.12, -1.67], "images_eV": [0.0, 0.17, 0.38, 0.29, 0.11, 0.02], "images_cell_moment_muB": [1.0, 1.0, 1.0, 1.0, 1.0, 1.0]}, {"minimum_eV": 0.0, "height_A": -1.73, "nearest_neighbours_A": {"Se": [3.24, 3.24, 3.27], "Mo": [3.64, 3.65, 3.65, 3.66, 3.67, 3.67]}}], "crosses_this_far_from_the_axis_A": 0.0}, "structures": {"about": "Cartesian positions in Å, from r²SCAN+rVV10, of the guest and of 24 of the sheet's atoms about its way.", "cell": [[14.866, 8.583, 0.0], [-14.866, 8.583, 0.0], [0.0, 0.0, 17.0]], "empty": ["Mo 3.23 -0.29 0.00", "Se 4.89 -0.98 1.68", "Se 4.89 -0.98 -1.68", "Se -2.96 1.71 1.56", "Se -2.96 1.71 -1.56", "Mo -1.33 2.95 0.00", "Se -1.60 4.72 1.68", "Se -1.60 4.72 -1.68", "Mo 1.36 2.97 0.00", "Se 2.98 1.72 1.58", "Se 2.98 1.72 -1.58", "Se 1.60 4.74 1.69", "Se 1.60 4.74 -1.69", "Mo -1.89 -2.66 0.00", "Se 0.00 -3.44 1.58", "Se 0.00 -3.44 -1.58", "Mo 1.86 -2.65 0.00", "Se 3.29 -3.75 1.69", "Se 3.29 -3.75 -1.68", "Se -3.30 -3.76 1.69", "Se -3.30 -3.76 -1.69", "Se -4.89 -0.98 1.68", "Se -4.89 -0.98 -1.68", "Mo -3.22 -0.32 0.00"], "landing_from_above": ["Na 0.02 -0.02 1.73", "Mo 3.21 -0.39 -0.01", "Se 4.89 -1.02 1.68", "Se 4.90 -1.02 -1.71", "Se -2.81 1.62 1.62", "Se -2.88 1.67 -1.61", "Mo -1.26 2.94 -0.01", "Se -1.57 4.74 1.67", "Se -1.57 4.74 -1.69", "Mo 1.27 2.97 0.00", "Se 2.81 1.63 1.61", "Se 2.89 1.68 -1.59", "Se 1.56 4.75 1.68", "Se 1.56 4.75 -1.70", "Mo -1.92 -2.57 -0.01", "Se 0.00 -3.26 1.61", "Se 0.00 -3.34 -1.59", "Mo 1.93 -2.58 -0.01", "Se 3.33 -3.73 1.68", "Se 3.33 -3.73 -1.70", "Se -3.32 -3.72 1.68", "Se -3.33 -3.73 -1.70", "Se -4.88 -1.01 1.67", "Se -4.89 -1.01 -1.69", "Mo -3.17 -0.37 -0.02"], "deepest_minimum": ["Na -0.02 0.02 1.66", "Mo 3.21 -0.30 -0.03", "Se 4.87 -0.99 1.66", "Se 4.90 -0.98 -1.70", "Se -2.82 1.63 1.62", "Se -2.89 1.67 -1.60", "Mo -1.27 2.95 -0.01", "Se -1.57 4.74 1.68", "Se -1.56 4.74 -1.69", "Mo 1.26 2.96 0.00", "Se 2.86 1.65 1.60", "Se 2.93 1.71 -1.60", "Se 1.57 4.74 1.69", "Se 1.57 4.75 -1.69", "Mo -1.93 -2.58 0.00", "Se 0.00 -3.31 1.60", "Se -0.02 -3.39 -1.60", "Mo 1.86 -2.63 -0.03", "Se 3.30 -3.72 1.66", "Se 3.30 -3.75 -1.70", "Se -3.32 -3.73 1.68", "Se -3.33 -3.73 -1.69", "Se -4.89 -1.01 1.68", "Se -4.89 -1.02 -1.69", "Mo -3.19 -0.38 -0.01"], "top_of_the_path": ["Na 0.00 -0.03 0.00", "Mo 3.23 -0.39 0.00", "Se 4.91 -1.02 1.70", "Se 4.91 -1.02 -1.69", "Se -2.93 1.67 1.60", "Se -2.93 1.67 -1.60", "Mo -1.38 2.94 0.00", "Se -1.60 4.73 1.68", "Se -1.60 4.73 -1.68", "Mo 1.38 2.94 0.00", "Se 2.93 1.67 1.60", "Se 2.93 1.67 -1.60", "Se 1.60 4.73 1.68", "Se 1.60 4.73 -1.68", "Mo -1.95 -2.59 0.00", "Se 0.00 -3.29 1.60", "Se 0.00 -3.29 -1.60", "Mo 1.95 -2.59 0.00", "Se 3.34 -3.73 1.69", "Se 3.34 -3.73 -1.69", "Se -3.34 -3.73 1.69", "Se -3.34 -3.73 -1.69", "Se -4.91 -1.02 1.70", "Se -4.91 -1.02 -1.69", "Mo -3.23 -0.39 0.00"]}, "run_times": ["relaxation with r²SCAN+rVV10 in our DFT code (3 atoms): 7 s on 8 vCPUs (AMD EPYC).", "starting structures, relaxed by the learned potential PET-MAD-S 1.6 (74 atoms): 54 s on 4 vCPUs (AMD EPYC).", "r²SCAN+rVV10 relaxations in our DFT code, with searches for lower electronic states, 21 runs (74 to 75 atoms): 886 to 3,414 s each on 16 vCPUs (AMD EPYC, AMD EPYC 9755, Intel Xeon).", "a search for resting places and paths, by the learned potential PET-MAD-S 1.6 (75 atoms): 312 s on 8 vCPUs (AMD EPYC).", "r²SCAN+rVV10 climbing elastic band in our DFT code, with a search for lower electronic states at its top (75 atoms): 3,272 s on 16 vCPUs (Intel Xeon).", "single points in our DFT code, with searches for lower electronic states, by r²SCAN+rVV10, rev-vdW-DF2, RPBE, 5 runs (1 to 75 atoms): 30 to 2,927 s each on 16 vCPUs (AMD EPYC, AMD EPYC 9755, Intel Xeon).", "HSE06+rVV10 single point in our DFT code, started from r²SCAN+rVV10's, with searches for lower electronic states, 2 runs (75 atoms): 11,335 to 25,557 s each on 16 vCPUs (Intel Xeon).", "HSE06+rVV10 single point in our DFT code, started from r²SCAN+rVV10's, with searches for lower electronic states, 2 runs (74 to 75 atoms): 195 to 257 s each on one H100.", "single points in our DFT code, with searches for lower electronic states, by r²SCAN+rVV10 (74 atoms): 1,920 s on 16 vCPUs (AMD EPYC 9755).", "HSE06+rVV10 single point in our DFT code, started from r²SCAN+rVV10's, with searches for lower electronic states (1 atoms): 17 s on one H200.", "r²SCAN+rVV10 relaxation of the solid metal in our DFT code (1 atoms): 9 s on 8 vCPUs (AMD EPYC)."]}